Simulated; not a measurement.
{"formula": "ThS", "space_group": "Fm-3m", "property": "relaxed structure and ground state", "method": {"name": "optB88-vdW", "program": "VASP 6.6.1", "in_general": "The crystal is relaxed with density functional theory in VASP, a plane-wave PAW code, using optB88-vdW, a nonlocal van der Waals functional, with spin. DFT starts from a learned potential's guess (PET-MAD or PET-OMat) where that lies near the starting structure, and from the starting structure too where the guess goes far. A few collinear magnetic orders are tried wherever a moment survives, and the relaxation keeps the starting symmetry unless such an order lowers it. All this is at 0 K, for perfectly ordered crystals, without zero-point energy, spin–orbit coupling or a Hubbard U. VASP gives the energies, forces and stresses, and our own optimiser moves the atoms and the cell, with the stress corrected for the finite cutoff."}, "notes": ["Thorium has no stable isotope, so this crystal is radioactive."], "structure": {"cell": {"a": 5.731}, "sites": [["Th", "4a", 0, 0, 0], ["S", "4b", 0.5, 0.5, 0.5]], "relaxed_in": "optB88-vdW", "starting_structure": "a measured one from the Crystallography Open Database", "before_relaxation": {"space_group": "Fm-3m", "cell": {"a": 5.671}, "sites": [["Th", "4a", 0, 0, 0], ["S", "4b", 0.5, 0.5, 0.5]]}}, "values": {"volume_Å3_per_atom": 23.53, "density_g_per_cm3": 9.32, "formation_energy_eV_per_atom": -1.951, "band_gap_eV": 0.0, "magnetic_order": "none"}, "measured": ["Measured at an unlisted temperature: a = 5.671 Å (Lovell et al., Journal of Nuclear Materials 39, 303, 1971; COD 1538652). The relaxed volume is 3.2% larger."], "notes_on_the_results": {"notes": ["Relaxed ThS: space group Fm-3m, 2 atoms in the primitive cell, 23.53 Å³ per atom, 9.32 g/cm³", "Neighbours: Th has 6 S at 2.87 Å [ThS₆ octahedron]. S has 6 Th at 2.87 Å.", "Formation energy: −1.951 eV per atom, from fcc Th (space group Fm-3m) and orthorhombic S₈ (space group Fddd).", "Magnetism: no moments. No lower state came from starting with parallel spins.", "Band gap (optB88-vdW): none, so it is a metal. The density of states at the Fermi level, averaged over about 0.1 eV, is 0.71 per eV per atom."]}, "run_times": {"this_calculation": ["VASP, optB88-vdW single point, 3 runs (2 atoms, light settings): from 13 s (5×5×5 k-mesh, spin-polarised) to 25 s (1,024 k-points, spin-polarised) on 16 vCPUs (Intel Xeon), summing to 54 s.", "The learned potential PET-OMat, finite-difference Hessian to precondition DFT's relaxation, 2 runs (2 atoms): 9 to 10 s each on 4 vCPUs (Intel Xeon).", "VASP, optB88-vdW relaxation, 2 runs (2 atoms): 53 s (13×13×13 k-mesh, 3 steps) and 56 s (1,024 k-points, 4 steps) on 16 vCPUs (Intel Xeon).", "VASP, optB88-vdW single point with band energies (2 atoms, 1,024 k-points, bands at 96 k-points): 34 s on 16 vCPUs (Intel Xeon).", "Together these used 54 vCPU-minutes."]}}